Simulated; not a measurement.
{"formula": "SnSe2", "space_group": "Ibam", "property": "Bader charges", "method": {"name": "r²SCAN+rVV10, with Bader's analysis of the density", "program": "our DFT code", "known_error": "In our tests on over 100 crystals, our DFT code's and VASP's mean charges of an element differed by 0.01 e in the median, and by about 0.3 e at most, in perchlorates, where our DFT code's match a calculation with all the electrons."}, "notes": ["A Bader charge is not an oxidation state: in a salt it's usually smaller, and in an alloy it also counts how the atoms share the space.", "Our own script averages the atoms' charges, and gives any maximum of the density on a bond between two like atoms of a non-metal or metalloid to those atoms.", "The values leave out spin–orbit coupling.", "The remaining notes are on the crystal's structure and ground state.", "The gap in r²SCAN+rVV10 is typically 20 to 30% too narrow, by our tests."], "structure": {"cell": {"a": 6.401, "b": 9.19, "c": 6.651}, "sites": [["Sn", "4a", 0, 0, 0.25], ["Se", "8j", 0.2286, 0.1383, 0]], "relaxed_in": "r²SCAN+rVV10", "starting_structure": "a guess, made by putting other elements into a known structure and scaling its cell"}, "values": {"mean_charges_e": {"Sn": 1.29, "Se": -0.64}, "mean_basin_volumes_Å3": {"Sn": 20.4, "Se": 38.7}}, "ground_state": {"method": "r²SCAN+rVV10", "program": "our DFT code", "energy_above_hull_meV_per_atom": 113, "magnetic_order": "none"}, "notes_on_the_results": {"notes": ["The remaining notes are on the crystal's structure and ground state.", "The crystal lies 113 meV per atom above another structure of this formula, a measured one (COD 1548807) in space group P-3m1."]}, "run_times": {"this_property": ["Our DFT code, r²SCAN+rVV10 single point with Bader charges (6 atoms, 192 k-points): 16 s on 4 vCPUs (AMD EPYC)."]}}